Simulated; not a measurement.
{"formula": "YScB4", "space_group": "P6/mmm", "property": "Bader charges", "method": {"name": "r²SCAN, with Bader's analysis of the density", "program": "our DFT code", "known_error": "In our tests on over 100 crystals, our DFT code's and VASP's mean charges of an element differed by 0.01 e in the median, and by about 0.3 e at most, in perchlorates, where our DFT code's match a calculation with all the electrons."}, "notes": ["A Bader charge is not an oxidation state: in a salt it's usually smaller, and in an alloy it also counts how the atoms share the space.", "Our own script averages the atoms' charges, and gives any maximum of the density on a bond between two like atoms of a non-metal or metalloid to those atoms.", "Electrons between the atoms, as in an electride, count as an atom's unless the density has a maximum there."], "structure": {"cell": {"a": 3.214, "c": 7.415}, "sites": [["Y", "1a", 0, 0, 0], ["Sc", "1b", 0, 0, 0.5], ["B", "4h", "1/3", "2/3", 0.2655]], "relaxed_in": "r²SCAN", "starting_structure": "a calculated one from the Open Quantum Materials Database"}, "values": {"mean_charges_e": {"Y": 1.57, "Sc": 1.64, "B": -0.8}, "mean_basin_volumes_Å3": {"Y": 13.3, "Sc": 9.4, "B": 10.9}}, "ground_state": {"method": "r²SCAN", "program": "our DFT code", "energy_above_hull_meV_per_atom": 14, "magnetic_order": "none"}, "run_times": {"this_property": ["Our DFT code, r²SCAN single point with Bader charges (6 atoms, 1,575 k-points): 9 s on 4 vCPUs (AMD EPYC)."]}}